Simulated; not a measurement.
{"formula": "TaMn2Al5", "space_group": "I4/mmm", "property": "orbital make-up of the electronic states", "method": {"name": "r²SCAN, with Löwdin's projections of the states", "program": "our DFT code", "known_error": "In our tests on 61 crystals, our DFT code and VASP agreed within 0.05 eV on a centre and 1 point on a share nine times in ten, but another choice of orbitals often changes a share by 10 to 60% of itself, and typically moves a centre by 0.1 eV, or by 0.3 for an early metal's d and 0.7 for a metal's p."}, "notes": ["Our DFT code projects the states on free atoms' orbitals, made orthogonal by Löwdin's method, and our own script averages over energy, so counts and shares are approximate.", "A shell's centre is the mean energy of the middle 80% of its filled states, over all its element's atoms, and its marks are the means around their 10% and 90% points. Its count includes its share of the bonds, so a formally empty shell has one too.", "Energies are from the Fermi level, and states are counted down to −12 eV, or −17 for Ta 5d and Al 3p. A shell may have gaps between its marks, so its centre is a mean and needn't be a level. Weight in a distant band can pull a mark far out, and the centre too.", "Densities of states are of both spins, and are converged to about 5%, except beside narrow peaks and in dips. Those at the Fermi level are averaged over about 0.1 eV, so beside a steep edge they take in its tail.", "The rest of the states lies in shells that aren't named, such as most elements' outer s, or in no orbital, as between the atoms. Most metals' empty p shells aren't projected on, so their neighbours' counts and shares take in part of that weight.", "These states are calculated without spin–orbit coupling, which would split Ta 5d.", "The remaining notes are on the crystal's structure and ground state.", "r²SCAN can give a metal moments that are too large, or that the real one lacks, and can choose the wrong order."], "structure": {"cell": {"a": 3.889, "c": 15.355}, "sites": [["Ta", "2a", 0, 0, 0], ["Mn", "4e", 0, 0, 0.2457], ["Al", "2b", 0, 0, 0.5], ["Al", "8g", 0, 0.5, 0.136]], "relaxed_in": "r²SCAN", "starting_structure": "a calculated one from the Alexandria database"}, "values": {"filled_shells": {"Ta 5d": {"electrons_per_atom": 4.5, "centre_eV": -2.75, "lower_mark_eV": -6.0, "upper_mark_eV": -0.7}, "Mn 3d": {"electrons_per_atom": 5.9, "centre_eV": -2.39, "lower_mark_eV": -4.3, "upper_mark_eV": -0.8}, "Al 3p": {"electrons_per_atom": 2.2, "centre_eV": -4.24, "lower_mark_eV": -8.3, "upper_mark_eV": -1.4}}, "states_at_the_fermi_level_per_eV_per_atom": 0.51, "mean_states_per_eV_per_atom_in_ranges_from_the_fermi_level": {"−1.5 to 0 eV": 0.45, "−0.3 to 0 eV": 0.38, "0 to 0.3 eV": 0.45, "0 to 1.5 eV": 0.55}, "shares_at_the_fermi_level_percent": {"Mn 3d": 41, "Ta 5d": 23, "Al 3p": 21, "the rest": 15}, "states_at_the_fermi_level_per_eV_per_atom_of_its_element": {"Ta 5d": 0.93, "Mn 3d": 0.84, "Al 3p": 0.17}}, "ground_state": {"method": "r²SCAN", "program": "our DFT code", "energy_above_hull_meV_per_atom": 38, "magnetic_order": "ferromagnetic"}, "notes_on_the_results": {"notes": ["Within 1.5 eV of the Fermi level the density of states, per eV and atom and averaged over about 0.1 eV, is highest (0.90) at +1.35 eV. Within 1.5 eV of the Fermi level it is lowest (0.30) at −0.35 eV."]}, "run_times": {"this_property": ["Our DFT code, r²SCAN single point with density of states (8 atoms, 10×10×10 k-mesh, 17×17×17 k-mesh for the density of states, spin-polarised): 31 s on 16 vCPUs (AMD EPYC)."]}}